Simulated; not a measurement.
{"formula": "Ta8VGa2", "space_group": "C2/m", "property": "Bader charges", "method": {"name": "r²SCAN, with Bader's analysis of the density", "program": "our DFT code", "known_error": "In our tests on over 100 crystals, our DFT code's and VASP's mean charges of an element differed by 0.01 e in the median, and by about 0.3 e at most, in perchlorates, where our DFT code's match a calculation with all the electrons."}, "notes": ["Sites are numbered by element in the order of the structure's list, and are given only where an element's atoms differ by 0.05 e or more.", "A Bader charge is not an oxidation state: in a salt it's usually smaller, and in an alloy it also counts how the atoms share the space.", "Our own script averages the atoms' charges, and gives any maximum of the density on a bond between two like atoms of a non-metal or metalloid to those atoms.", "Electrons between the atoms, as in an electride, count as an atom's unless the density has a maximum there.", "The values leave out spin–orbit coupling."], "values": {"mean_charges_e": {"Ta": 0.15, "V": 0.47, "Ga": -0.85}, "charges_of_unlike_sites_e": {"Ta1": 0.26, "Ta2": 0.16, "Ta3": 0.2, "Ta4": -0.01}, "mean_basin_volumes_Å3": {"Ta": 17.6, "V": 12.3, "Ga": 17.3}}, "structure": {"cell": {"a": 13.326, "b": 4.644, "c": 7.175, "beta": 122.13}, "sites": [["Ta", "4i", 0.0953, 0, 0.4387], ["Ta", "4i", 0.1754, 0, 0.8938], ["Ta", "4i", 0.3635, 0, 0.8114], ["Ta", "4i", 0.4587, 0, 0.2717], ["V", "2a", 0, 0, 0], ["Ga", "4i", 0.2775, 0, 0.3422]], "relaxed_in": "r²SCAN", "starting_structure": "a calculated one from the Alexandria database"}, "ground_state": {"method": "r²SCAN", "program": "our DFT code", "energy_above_hull_meV_per_atom": 102, "magnetic_order": "none"}, "run_times": {"this_property": ["Our DFT code, r²SCAN single point with Bader charges (11 atoms, 525 k-points): 46 s on 16 vCPUs (Intel Xeon)."]}}